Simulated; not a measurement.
{"formula": "CsBiCl14", "space_group": "P1", "property": "relaxed structure and formation energy", "method": {"name": "r²SCAN+rVV10", "program": "dft", "known_error": "On layered crystals in our tests, it missed measured formation enthalpies by 0.08 eV per atom and volumes by 1.9% on average. Its competing phases and elements may have used any of our builds. Put on one zero, their energies agreed within 0.13 meV per atom in nine of ten, but about one magnetic run in fifty ended in another state."}, "notes": ["The values with spin–orbit coupling rest on a further run, with no atom moved. All the others leave it out. In our tests on four compounds of Pb, formation energies lay 0.12 eV per atom below measured enthalpies on average without the coupling, and 0.03 below with it.", "The hull is built from a list of measured and predicted phases of these elements, in the same method. Most of those were relaxed by a learned potential and then loosely by DFT, which in a few left the potential's cell as it was.", "Without spin–orbit coupling, which lowers free atoms of Tl, Pb, Bi and Po, the cohesive energy is too high.", "A label such as Cl1 counts that element's sites, in the structure's order.", "The formation energy is relative to bcc Cs, rhombohedral Bi and Cl₂ molecules.", "DFT overbinds the Cl₃⁻ ion. In our test of the free ion, Cl⁻ and Cl₂ bind by 1.07 eV in CCSD(T), but by 1.50 in r²SCAN and 1.29 in HSE06. So a crystal that holds it can seem more stable than it is, by about that difference for each ion. In our tests on three salts of Br₃⁻ and I₃⁻, which are measured from the solid halogens, r²SCAN and HSE06 differed by under 0.1 eV, against 0.6 to 0.7 for those of F₃⁻.", "The gap of a halide in r²SCAN+rVV10 is typically 25 to 35% too narrow, by our tests."], "caution": "Some of these results are doubtful; see the notes after them.", "structure": {"cell": {"a": 7.248, "b": 8.38, "c": 9.547, "alpha": 108.14, "beta": 100.82, "gamma": 94.61}, "sites": [["Cs", "1a", 0, 0, 0], ["Bi", "1a", 0.4826, 0.3826, 0.8217], ["Cl", "1a", -0.0491, 0.4447, 0.1742], ["Cl", "1a", 0.0682, 0.3465, 0.3385], ["Cl", "1a", 0.1108, 0.3041, 0.6756], ["Cl", "1a", 0.1888, 0.7797, 0.2931], ["Cl", "1a", 0.3297, 0.0178, 0.3555], ["Cl", "1a", 0.351, 0.7184, 0.9745], ["Cl", "1a", 0.4039, 0.3448, 0.0516], ["Cl", "1a", 0.4602, 0.8847, 0.875], ["Cl", "1a", 0.4904, 0.3966, 0.4687], ["Cl", "1a", 0.6033, 0.0907, 0.7545], ["Cl", "1a", 0.7561, 0.3577, 0.5635], ["Cl", "1a", 0.8135, 0.5803, -0.0338], ["Cl", "1a", 0.9552, 0.7183, 0.615], ["Cl", "1a", 1.0317, -0.033, 0.6339]], "relaxed_in": "r²SCAN+rVV10", "before_relaxation": {"source": "a calculated one from the Alexandria database", "space_group": "P1", "cell": {"a": 8.337, "b": 8.604, "c": 10.339, "alpha": 104.28, "beta": 110.64, "gamma": 97.34}, "sites": [["Cs", "1a", 0, 0, 0], ["Bi", "1a", 0.4686, 0.4167, 0.8628], ["Cl", "1a", 0.0694, 0.4239, 0.2341], ["Cl", "1a", 0.0851, 0.3829, 0.4295], ["Cl", "1a", 0.0903, 0.3358, 0.6679], ["Cl", "1a", 0.2163, 0.7775, 0.3124], ["Cl", "1a", 0.3181, 0.0241, 0.3721], ["Cl", "1a", 0.3601, 0.7457, 0.9937], ["Cl", "1a", 0.3994, 0.3722, 0.0694], ["Cl", "1a", 0.452, 0.9254, 0.9173], ["Cl", "1a", 0.5033, 0.4173, 0.5533], ["Cl", "1a", 0.5823, 0.1494, 0.8183], ["Cl", "1a", 0.7604, 0.393, 0.61], ["Cl", "1a", 0.7721, 0.6122, 0.0027], ["Cl", "1a", 0.9081, 0.7613, 0.6305], ["Cl", "1a", 0.9877, 0.003, 0.6428]]}}, "values": {"formation_energy_eV_per_atom": -0.689, "energy_above_hull_meV_per_atom": 69, "cohesive_energy_eV_per_atom": 2.04, "band_gap_eV": 2.57, "gap_is_direct": false, "least_direct_gap_eV": 2.61, "density_g_per_cm3": 2.6, "volume_Å3_per_atom": 33.45, "magnetic_order": "none", "formation_energy_with_spin_orbit_eV_per_atom": -0.665, "band_gap_with_spin_orbit_eV": 2.51, "least_direct_gap_with_spin_orbit_eV": 2.55, "dimensions_of_bonding": 2, "is_polar": true, "nearest_neighbours_Å": {"Cl–Cl": 2.02, "Bi–Cl": 2.47, "Cs–Cl": 3.47}, "neighbours": {"Cs": "12 Cl at 3.47 to 3.91 Å", "Bi": "5 Cl (4 at 2.47 to 2.72 and 1 at 3.06 Å) [2 more Cl at 3.41 to 3.42 Å]", "Cl1 and Cl14": "2 Cl (1 at 2.06 to 2.07 and 1 at 2.66 to 2.72 Å) (175 to 178° apart) and 1 Cs at 3.47 to 3.65 Å", "Cl2, Cl4, Cl5 and Cl13": "1 Cl at 2.02 to 2.07 Å and 1 Cs at 3.53 to 3.91 Å", "Cl3": "1 Bi at 2.72 Å and 2 Cl at 2.72 Å", "Cl6": "1 Cl at 2.10 Å, 1 Bi at 3.06 Å (Cl–Cl–Bi 104°) and 1 Cs at 3.60 Å", "Cl7": "1 Bi at 2.47 Å and 1 Cs at 3.79 Å", "Cl8": "2 Cl at 2.10 and 2.60 Å (179° apart) and 2 Cs at 3.82 and 3.84 Å", "Cl9": "1 Cl at 2.06 Å", "Cl10 and Cl12": "1 Bi at 2.60 to 2.66 Å, 1 Cl at 2.60 to 2.66 Å (Bi–Cl–Cl 103 to 114°) and 1 Cs at 3.56 to 3.64 Å", "Cl11": "2 Cl at 2.06 and 2.72 Å (177° apart)"}, "lowest_mixture_of_other_formulas": [{"formula": "Cl2", "space_group": "Cmce", "share_of_atoms": 0.625, "formation_energy_eV_per_atom": -0.207, "structure_is_from": "the Materials Project"}, {"formula": "Cs3Bi2Cl9", "space_group": "Pnma", "share_of_atoms": 0.219, "formation_energy_eV_per_atom": -1.798, "structure_is_from": "the Materials Project"}, {"formula": "CsBi2Cl7", "space_group": "Pnma", "share_of_atoms": 0.156, "formation_energy_eV_per_atom": -1.507, "structure_is_by_analogy": true}], "energy_above_that_mixture_meV_per_atom": 69}, "notes_on_the_results": {"notes": ["DFT reaches this structure both by itself and after a learned potential has taken the relaxation's first steps. No distortion of lower symmetry was looked for, except any that an order of spins or orbitals brings, so the crystal may be unstable against one.", "The crystal's relaxation moved far from the starting structure.", "The strongest bonds, judged by their lengths, form layers and separate Cl₂ groups, and the shortest contact between those is Cl–Cl at 2.72 Å.", "No moments survive from a start with parallel spins.", "The band gap is indirect, from the zone-boundary point k = (0, 0.5, 0) to the zone-boundary point k = (0.5, 0, 0). The least direct gap lies at the zone-boundary point k = (0, 0.5, 0). Here k is in the reciprocal axes of the conventional cell."]}, "run_times": {"relaxation_and_ground_state": ["The learned potential PET-MAD, first guess at the structure, which DFT may not use (16 atoms): 19 s on 4 vCPUs (AMD EPYC).", "r²SCAN+rVV10 single point, 2 runs (16 atoms, 18 k-points, spin-polarised): 10 to 13 s each on 16 vCPUs.", "r²SCAN+rVV10 single point (16 atoms, 12 k-points): 16 s on 4 vCPUs (Intel Xeon).", "r²SCAN+rVV10 relaxation, 5 runs (16 atoms): from 7 s (12 k-points, 2 steps) to 26 s (12 k-points, 13 steps) on 16 vCPUs, summing to 79 s.", "r²SCAN+rVV10 single point with band energies, 3 runs (16 atoms, 24 k-points): from 10 s (bands at 107 k-points) to 17 s (bands at 74 k-points) on 16 vCPUs, summing to 41 s.", "r²SCAN+rVV10+SOC single point with band energies (16 atoms, 12 k-points, bands at 13 k-points): 11 s on 16 vCPUs (AMD EPYC).", "Together these used 43 vCPU-minutes."]}}